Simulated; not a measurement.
{"fragment": "CH3CH(CH3)NCH", "formula": "C4H8N", "face": "NiSi(111)", "about": "Part of a network of reactions for the thermal atomic layer deposition of NiSi on itself. The slab was cut from the crystal at rev-vdW-DF2's lattice (a = 5.156, b = 3.364, c = 5.600 Å), and is 8.2 Å thick, with its lowest 57% of atoms held and Ni and Si outermost. In rev-vdW-DF2 it had the lowest surface energy, by only 1 to 3%, of 39 endings of 9 low-index faces that aren't polar, each in its smallest cell, at chemical potentials midway between those of the film's equilibria with its two neighbouring solids. In rev-vdW-DF2's tests of this slab with Cl, CO and an adatom, a finer k-mesh than the energies' moved an energy of adsorption by up to 0.01 eV (0.8%), a wider cell (where the site was the same) by 0.009 eV (0.7%), and more held layers by 0.03 eV (2.3%), where the percentages are of those energies' mean size.", "method": "Plane-wave PAW DFT. rev-vdW-DF2 made the structures and vibrations, from starts that learned potentials proposed, and r²SCAN+rVV10, optB88-vdW and RPBE are single points on those structures. optB88-vdW is close kin to rev-vdW-DF2, so their agreement shows little, and RPBE has no dispersion, so it binds large fragments too weakly. A star marks what is adsorbed. Each fragment is alone in its cell on a clean face, where a film that grows is crowded and rough. Energies are electronic, with no zero-point energy unless they say so. The slab is Ni42Si48, with its lowest 51 atoms held, in a cell of 1.16 nm² by 25 Å, with a dipole correction. Its k-mesh is 2×2 shifted for structures and 3×3 shifted for energies, which are extrapolated from a Gaussian smearing of 0.2 eV. Each energy had a search for lower electronic states. rev-vdW-DF2's also tested for a magnet, and the other methods have spin only where it found one. Free molecules and solids were relaxed in rev-vdW-DF2 too, in cells and meshes of their own, and each method has one cutoff for them and the slab. Atoms count as bonded within 1.22 times the sum of their covalent radii plus 0.1 Å, and hollows of different stacking aren't told apart. Wavenumbers are with the slab held still, so by the reduced mass the stretch of a bond to one of its atoms is too low, by up to about half where that atom is much the lighter.", "search": "The learned potential PET-MAD relaxed 112 starts, which were made by docking it at random sites. It then tried 96 changes to the lowest. Another learned potential relaxed 144 more starts. DFT relaxed 5 of the proposed structures.", "known_errors": ["Against 9 binding energies of H, O and small molecules on Ru, Rh and Ir, derived from measurements, the mean absolute error was 0.33 eV (29% of the mean size) in rev-vdW-DF2, 0.49 (43%) in r²SCAN+rVV10, 0.33 (29%) in optB88-vdW and 0.29 (25%) in RPBE. In rev-vdW-DF2, all of them were too strong. RPBE's error is mostly that of NH₃ and two alkanes, which it binds too weakly or not at all. In rev-vdW-DF2, 7 differences between them of over 0.2 eV (0.61 on average) were 25% off, and 100% had the right sign. So rev-vdW-DF2 missed our pass mark (0.2 eV and 25%, with differences under 50% off and 85% right in sign). Trends between faces are barely tested. No measured case had a halogen, a precursor or a large ligand, or was on Mo or a compound.", "A random 75 early fragments were searched again, about three times as hard and from another seed. In rev-vdW-DF2 that found a state over 0.1 eV lower (3% of a mean formation energy) in 6 of them, by at most 0.8 eV. The larger ones among them had had about 50 to 65 starts on PET-MAD, where later ones have 112."], "formation_energy_eV": {"reaction": "4 CH4(g) + NH3(g) → CH3CH(CH3)NCH* + 5.5 H2(g)", "rev-vdW-DF2": 2.38, "r²SCAN+rVV10": 2.66, "optB88-vdW": 2.3, "RPBE": 4.02, "range": "1.72 eV, 61% of their mean size (0.36 eV without RPBE)", "signs": "agree"}, "in_rev-vdW-DF2": {"bonded": "C to 2 Si; N to 1 Si", "bonds_to_the_slab_Å": {"C1–Si(s)": [1.94, 1.98], "N3–Si(s)": [1.77]}, "own_bonds_Å": {"C1–N3": 1.46, "N3–C4": 1.47, "C4–C6": 1.52, "C4–C10": 1.53}, "bader_charge_e": -1.77, "bader_charges_e": {"C1": -0.84, "N3": -1.36, "C4": 0.36, "C6": 0.01, "C10": 0.02}, "work_function_eV": {"clean": 4.92, "with_it": 4.28}, "largest_move_of_a_slab_atom_Å": 0.23, "poses_and_their_eV_above_it_on_the_structures_mesh": [["C to 2 Si; N to 1 Si", 0.0], ["C to 2 Si; N to 1 Ni and 1 Si", 0.05], ["C to 1 Si; N to 1 Si", 0.06], ["C to 1 Ni and 1 Si; N to 2 Si", 0.08]], "structure_Å": "C1 0.00 0.00 1.06; H2 -0.54 -0.32 1.96; N3 1.17 0.81 1.39; C4 1.31 1.24 2.79; H5 1.06 0.37 3.42; C6 2.76 1.64 3.09; H7 3.45 0.81 2.87; H8 2.86 1.92 4.14; H9 3.06 2.51 2.48; C10 0.34 2.39 3.10; H11 0.38 2.65 4.17; H12 -0.70 2.11 2.85; H13 0.60 3.28 2.51; Si(s) -1.12 0.82 -0.29; Si(s) 0.63 -1.39 -0.20; Si(s) 2.04 1.39 -0.04"}, "run_times": ["a search for a fragment's poses with the learned potential PET-MAD (103 atoms): 629 s on 16 vCPUs (AMD EPYC).", "relaxations with a learned potential, and not DFT (103 atoms): 15 s on one shared H100.", "rev-vdW-DF2 relaxation of a slab, 6 runs (90 to 103 atoms): 40 to 301 s each on 16 vCPUs (AMD EPYC).", "rev-vdW-DF2 single point on a slab, with a search for lower electronic states, 3 runs (90 to 103 atoms): 27 to 356 s each on 16 vCPUs (AMD EPYC).", "r²SCAN+rVV10 single point on a slab, with a search for lower electronic states, 2 runs (90 to 103 atoms): 126 to 155 s each on 16 vCPUs (AMD EPYC).", "optB88-vdW single point on a slab, with a search for lower electronic states, 2 runs (90 to 103 atoms): 44 to 79 s each on 16 vCPUs (AMD EPYC).", "RPBE single point on a slab, with a search for lower electronic states, 2 runs (90 to 103 atoms): 29 to 52 s each on 16 vCPUs (AMD EPYC).", "rev-vdW-DF2 force constants of an adsorbate by finite differences in the DFT code, 3 runs (103 atoms): 501 to 1,145 s each on 16 vCPUs (AMD EPYC, Intel Xeon)."]}